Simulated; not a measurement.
{"formula": "Ti2Pd2InGa", "space_group": "P-6m2", "property": "orbital make-up of the electronic states", "method": {"name": "r²SCAN, with Löwdin's projections of the states", "program": "our DFT code", "known_error": "In our tests on 61 crystals, our DFT code and VASP agreed within 0.05 eV on a centre and 1 point on a share nine times in ten, but another choice of orbitals often changes a share by 10 to 60% of itself, and typically moves a centre by 0.1 eV, or by 0.3 for an early metal's d and 0.7 for a metal's p."}, "notes": ["Our DFT code projects the states on free atoms' orbitals, made orthogonal by Löwdin's method, and our own script averages over energy, so counts and shares are approximate.", "A shell's centre is the mean energy of the middle 80% of its filled states, over all its element's atoms, and its marks are the means around their 10% and 90% points. Its count includes its share of the bonds, so a formally empty shell has one too.", "Energies are from the Fermi level, and states are counted down to −12 eV, or −17 for Ti 3d, In 5s, In 5p, Ga 4s and Ga 4p. A shell may have gaps between its marks, so its centre is a mean and needn't be a level. Weight in a distant band can pull a mark far out, and the centre too.", "Densities of states are of both spins, and are converged to about 5%, except beside narrow peaks and in dips. Those at the Fermi level are averaged over about 0.1 eV, so beside a steep edge they take in its tail.", "The rest of the states lies in shells that aren't named, such as most elements' outer s, or in no orbital, as between the atoms. Most metals' empty p shells aren't projected on, so their neighbours' counts and shares take in part of that weight.", "These states are calculated without spin–orbit coupling, which would split In 5p."], "caution": "The crystal's structure or ground state is in some doubt; see the notes after the results.", "values": {"filled_shells": {"Ti 3d": {"electrons_per_atom": 2.8, "centre_eV": -1.76, "lower_mark_eV": -4.8, "upper_mark_eV": -0.3}, "Pd 4d": {"electrons_per_atom": 9.2, "centre_eV": -3.76, "lower_mark_eV": -5.0, "upper_mark_eV": -2.3}, "In 5s": {"electrons_per_atom": 1.2, "centre_eV": -6.44, "lower_mark_eV": -8.3, "upper_mark_eV": -1.9}, "In 5p": {"electrons_per_atom": 2.5, "centre_eV": -3.0, "lower_mark_eV": -6.0, "upper_mark_eV": -0.6}, "Ga 4s": {"electrons_per_atom": 1.2, "centre_eV": -6.95, "lower_mark_eV": -8.6, "upper_mark_eV": -2.2}, "Ga 4p": {"electrons_per_atom": 2.5, "centre_eV": -3.08, "lower_mark_eV": -5.8, "upper_mark_eV": -0.7}}, "states_at_the_fermi_level_per_eV_per_atom": 0.56, "mean_states_per_eV_per_atom_in_ranges_from_the_fermi_level": {"−1.5 to 0 eV": 0.64, "−0.3 to 0 eV": 0.57, "0 to 0.3 eV": 0.63, "0 to 1.5 eV": 0.99}, "shares_at_the_fermi_level_percent": {"Ti 3d": 65, "Pd 4d": 12, "In 5p": 9, "Ga 4p": 8, "Ga 4s": 1, "In 5s": 1, "the rest": 5}, "states_at_the_fermi_level_per_eV_per_atom_of_its_element": {"Ti 3d": 1.09, "Pd 4d": 0.21, "In 5s": 0.02, "In 5p": 0.3, "Ga 4s": 0.031, "Ga 4p": 0.25}}, "structure": {"cell": {"a": 4.501, "c": 5.595}, "sites": [["Ti", "2g", 0, 0, 0.2368], ["Pd", "1c", "1/3", "2/3", 0], ["Pd", "1f", "2/3", "1/3", 0.5], ["In", "1d", "1/3", "2/3", 0.5], ["Ga", "1e", "2/3", "1/3", 0]], "relaxed_in": "r²SCAN", "starting_structure": "a calculated one from the Open Quantum Materials Database"}, "ground_state": {"method": "r²SCAN", "program": "our DFT code", "energy_above_hull_meV_per_atom": 39, "magnetic_order": "antiferromagnetic"}, "notes_on_the_results": {"notes": ["Within 1.5 eV of the Fermi level the density of states, per eV and atom and averaged over about 0.1 eV, is highest (1.22) at +1.15 eV. Within 1.5 eV of the Fermi level it is lowest (0.40) at −0.55 eV.", "The remaining notes are on the crystal's structure and ground state.", "Only some starts reach its moments, and DFT often gives such a metal moments that the real one lacks, so this one's may not be real."]}, "run_times": {"this_property": ["Our DFT code, r²SCAN single point with density of states (12 atoms, 9×9×9 k-mesh, 17×17×17 k-mesh for the density of states, spin-polarised): 2.5 min on 16 vCPUs (AMD EPYC)."]}}